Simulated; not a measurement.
{"formula": "MnPuCl6", "space_group": "C2/m", "property": "magnetic ground state among collinear orders", "method": {"name": "r²SCAN+U+rVV10 (U = 1.7 eV on Mn)", "program": "dft", "known_error": "On oxides and halides with a U in our tests, it told rightly whether a magnet has a net moment or is an antiferromagnet in 158 of 184, missed measured ordered moments by 0.3 μB on average, and gave an order to 10 of 11 that really have none."}, "notes": ["The moments are spins alone, and a site's is that within a sphere whose radius is about 0.4 of its atom's shortest bond.", "A label such as Cl2 counts that element's sites, in the structure's order.", "The values with spin–orbit coupling rest on a further run, with no atom moved and the spins started along c. All the others leave it out. A small change in an actinide's spin doesn't show that the coupling matters little.", "A partly filled 5f shell has several states in r²SCAN, and a calculation can end in one that is up to 0.1 eV per atom above the lowest, with another gap and another ranking of the magnetic orders.", "The moments on plutonium are the spins alone, without the orbital moment, which opposes the spin and is usually as large or larger. The real moments on plutonium, and their order, may be quite different, or they may vanish.", "r²SCAN puts the filled 5f levels of plutonium too high and the empty ones too low, so the real gap may be much wider than r²SCAN's, as it was by 1.5 to 2 eV in our tests of three dioxides."], "caution": "Some of these results are doubtful; see the notes after them.", "structure": {"cell": {"a": 6.386, "b": 10.85, "c": 6.368, "beta": 107.15}, "sites": [["Mn", "2a", 0, 0, 0], ["Pu", "2d", 0, 0.5, 0.5], ["Cl", "4i", 0.2493, 0, 0.7529], ["Cl", "8j", 0.2395, 0.1596, 0.2419]], "relaxed_in": "r²SCAN+U+rVV10 (U = 1.7 eV on Mn)", "starting_structure": "a calculated one from the Alexandria database"}, "values": {"magnetic_order": "antiferromagnetic", "kind_of_order_is_decided_in_this_method": true, "net_moment_μB_per_formula_unit": 0.0, "site_moments_μB": {"Mn": [4.45, -4.45], "Pu": [3.9, -3.9], "Cl2": [0.05, -0.05]}, "with_spin_orbit": {"sizes_of_spin_moments_μB": {"Mn": 4.45, "Pu": 3.7}}, "without_it_on_the_same_k_points": {"sizes_of_spin_moments_μB": {"Mn": 4.45, "Pu": 3.9}}, "list_of_orders": [{"order": "the ground state's order (spins opposed in all of the Mn–Pu pairs at 3.80 Å, none at 5.13 Å, half at 6.29 Å and half of the Mn–Mn pairs at 6.29 Å)", "energy_meV_per_magnetic_atom": -2.3}, {"order": "parallel spins", "energy_meV_per_magnetic_atom": 0}, {"order": "spins opposed in none of the Mn–Pu pairs at 3.80 Å, none at 5.13 Å, all at 6.29 Å and all of the Mn–Mn pairs at 6.29 Å", "energy_meV_per_magnetic_atom": 0.4}, {"order": "spins opposed in all of the Mn–Pu pairs at 3.80 Å, all at 5.13 Å, none at 6.29 Å and all of the Mn–Mn pairs at 6.29 Å", "energy_meV_per_magnetic_atom": 13.3}, {"order": "Mn opposed to Pu (spins opposed in all of the Mn–Pu pairs at 3.80 Å, all at 5.13 Å, all at 6.29 Å and none of the Mn–Mn pairs at 6.29 Å)", "energy_meV_per_magnetic_atom": 13.4}]}, "ground_state": {"method": "r²SCAN+U+rVV10", "program": "dft", "energy_above_hull_meV_per_atom": 35}, "notes_on_the_results": {"notes": ["By their coarse meshes of k-points, the list's energies can be several meV off.", "Spins are opposed in all of the Mn–Pu pairs at 3.79 Å and in none at 5.13 Å. The spins form alternating (111) layers, 3.6 Å apart. The pairs that Cl bridges at over 140° are Mn–Cl–Pu at 5.13 Å (180°), all parallel.", "This is the lowest state found from 15 collinear starts. The list's distances and energies, per Mn or Pu atom, are from rougher runs with fewer k-points, on the structure relaxed from parallel spins. With the two compared states relaxed and with the full k-points, this state lies 2.5 meV per Mn or Pu atom below parallel spins. The list leaves out further states, from +7.9 up."]}}